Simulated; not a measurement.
{"step": "Al(iPr-amd)Cl* → AlCl* + iPr-amd*", "abbreviations": {"iPr-amd": "N,N'-diisopropylacetamidinate, C8H17N2"}, "face": "CoAl(110)", "about": "Part of a network of reactions for the thermal atomic layer deposition of CoAl on itself. The slab was cut from the crystal at rev-vdW-DF2's lattice (a = 2.839 Å), and is 6.2 Å thick, with its lowest 50% of atoms held and Al and Co outermost. It's the face that NiAl and RhAl have lowest in rev-vdW-DF2, and its surface energy is 5% above that of CoAl's own lowest, (210), at the middle of the film's range of chemical potentials. In rev-vdW-DF2's tests of this slab with Cl, CO and an adatom, a finer k-mesh than the energies' moved an energy of adsorption by up to 0.02 eV (0.8%), a wider cell (where the site was the same) by 0.006 eV (0.3%), and more held layers by 0.04 eV (1.9%), where the percentages are of those energies' mean size. The clean slab has no moment in rev-vdW-DF2, but r²SCAN+rVV10 has a magnetic state that is 41 meV an atom lower, which isn't used.", "method": "Plane-wave PAW DFT in our DFT code. rev-vdW-DF2 made the structures and vibrations, from starts that learned potentials proposed, and r²SCAN+rVV10, optB88-vdW and RPBE are single points on those structures. optB88-vdW is close kin to rev-vdW-DF2, so their agreement shows little, and RPBE has no dispersion, so it binds large fragments too weakly. A star marks what is adsorbed. Each fragment is alone in its cell on a clean face, where a film that grows is crowded and rough. Energies are electronic, with no zero-point energy unless they say so. The slab is Al56Co56, with its lowest 56 atoms held, in a cell of 1.60 nm² by 25 Å, with a dipole correction. Its k-mesh is 2×2 shifted for structures and 2×2 shifted for energies, which are extrapolated from a Gaussian smearing of 0.2 eV. Each energy had a search for lower electronic states. rev-vdW-DF2's also tested for a magnet, and the other methods have spin only where it found one. Wavenumbers are with the slab held still, so by the reduced mass the stretch of a bond to one of its atoms is too low, by up to about half where that atom is much the lighter. Reactants and products are each at their lowest found, and apart, from runs that aren't among those timed here. Atoms count as bonded within 1.22 times the sum of their covalent radii plus 0.1 Å, and hollows of different stacking aren't told apart.", "search": "The learned potential PET-MAD began 32 scans, and refined the lowest, which it also tried at 24 other places. Another learned potential climbed from 32 copies of the lowest tops. DFT tried 2 of the lowest paths, and a lower one may exist. Moves between sites and conformers are taken to be faster than the step. One calculator jumped between all these structures, which is the likely cause of any warning on its trajectory's energy.", "known_errors": ["Against 15 barriers of small molecules on Ru, Rh, Ir and NiAl, derived from measurements (three are those of functionals that match molecular beams, one of them RPBE), the mean absolute error was 0.41 eV (46% of the mean size) in rev-vdW-DF2, 0.50 (55%) in r²SCAN+rVV10, 0.35 (39%) in optB88-vdW and 0.16 (18%) in RPBE. On average rev-vdW-DF2 put the 7 from the gas 0.56 eV (77%) too low, the 5 splittings on the surface 0.29 eV (31%) too low and the 3 recombinations 0.28 eV (22%) too high. In rev-vdW-DF2, 29 differences between them of over 0.2 eV (0.87 on average) were 58% off, and 86% had the right sign. So rev-vdW-DF2 missed our pass mark (0.2 eV and 25%, with differences under 50% off and 85% right in sign). RPBE met it. Trends between faces are barely tested. No measured case had a halogen, a precursor or a large ligand, or was on Mo or a silicide.", "In all 26 whole reactions that were checked against tabulated enthalpies (of metal halides, carbonyls and RuO₄), all four methods put the way from the gaseous precursor to the film too far uphill, by a mean 1.6 to 1.9 eV a molecule (47% to 57% of the mean size). Their spread doesn't show this error, and how it's shared among the steps is unknown.", "A random 162 steps were searched again on PET-MAD alone, about three times as hard and from another seed. In rev-vdW-DF2 its top was over 0.1 eV lower (about 14% of a typical barrier) in 24, and that much higher in 11. Only 10 of the lower ones were converged saddles that lead to the products, and those were at most 0.5 eV lower.", "As a test of the program alone, VASP made r²SCAN+rVV10 single points on the same structures for 1099 steps of smaller fragments without spin. Its barriers differed from our DFT code's by a mean 0.004 eV (0.6% of their mean size), and by at most 0.03."], "outcome": "The top is a saddle that was converged on DFT's forces, with a negative curvature along its mode. DFT relaxations from its two sides gave the structures before and after it. Those could stop at 0.05 eV/Å, so either may be a shelf and no true minimum.", "top_above_the_reactants_eV": {"rev-vdW-DF2": 0.75, "r²SCAN+rVV10": 0.83, "optB88-vdW": 0.82, "RPBE": 1.47, "range": "0.72 eV, 74% of their mean size (0.08 eV without RPBE)"}, "reaction_energy_eV": {"rev-vdW-DF2": 0.24, "r²SCAN+rVV10": 0.19, "optB88-vdW": 0.41, "RPBE": 1.14, "range": "0.95 eV, 192% of their mean size (0.22 eV without RPBE)", "signs": "agree"}, "rates": {"about": "By transition-state theory, at kT/h over the highest in free energy of the top and the two sides, with no tunnelling, diffusion or count of equivalent paths. Where two fragments meet, a constant is per site, and is to be multiplied by both coverages. The adsorbate's atoms vibrate harmonically on a rigid slab, with imaginary modes and those under 50 cm⁻¹ raised to that, which understates the entropy of what is loosely bound.", "°C": [200, 300, 400], "forward": {"rev-vdW-DF2_zero_point_change_to_the_top_eV": -0.04, "rev-vdW-DF2_prefactor_over_the_top_at_300_°C_per_s": "1.3e+11", "log10_rate_constant_per_s": {"rev-vdW-DF2": [3.6, 4.9, 5.8], "r²SCAN+rVV10": [2.7, 4.2, 5.2], "optB88-vdW": [2.9, 4.3, 5.3], "RPBE": [-4.0, -1.4, 0.4], "range": [7.6, 6.3, 5.4], "range_without_RPBE": [0.9, 0.7, 0.6]}}, "backward": {"rev-vdW-DF2_zero_point_change_to_the_top_eV": -0.01, "rev-vdW-DF2_prefactor_over_the_top_at_300_°C_per_s": "2.4e+13", "log10_rate_constant_per_s": {"rev-vdW-DF2": [8.1, 9.0, 9.7], "r²SCAN+rVV10": [6.6, 7.9, 8.7], "optB88-vdW": [9.1, 9.9, 10.4], "RPBE": [10.0, 10.6, 11.1], "range": [3.4, 2.7, 2.4], "range_without_RPBE": [2.5, 2.0, 1.7]}}}, "in_rev-vdW-DF2": {"apart": {"Al(iPr-amd)Cl*": "Al to 2 Al and 1 Co; Cl to 1 Co", "AlCl*": "Al to 2 Al and 2 Co", "iPr-amd*": "C to 1 Co; N to 1 Al and 1 Co (×2)"}, "along_the_path": {"before": {"eV_against_the_top_on_the_structures_mesh": -0.38, "parting_Al1–N18_Å": 2.01, "bonded": "Al to 2 Al and 2 Co; N to 1 Co; N to 1 Al"}, "top": {"eV_against_the_top_on_the_structures_mesh": 0.0, "parting_Al1–N18_Å": 2.63, "bonded": "Al to 2 Al and 2 Co; N to 1 Co; N to 1 Al"}, "after": {"eV_against_the_top_on_the_structures_mesh": -0.34, "parting_Al1–N18_Å": 4.05, "bonded": "Al to 2 Al and 2 Co; N to 1 Al and 1 Co; H to 1 Co; N to 1 Al"}}, "at_the_top": {"bonds_to_the_slab_Å": {"Al1–Co(s)": [2.18, 2.91], "Al1–Al(s)": [2.87, 2.96], "N7–Co(s)": [2.04], "N18–Al(s)": [1.98]}, "own_bonds_Å": {"C2–C6": 1.51, "C6–N7": 1.33, "N7–C8": 1.5, "C8–C10": 1.53, "C8–C14": 1.53, "C6–N18": 1.37, "N18–C19": 1.5, "C19–C21": 1.53, "C19–C25": 1.53, "Al1–Cl29": 2.13}, "bader_charge_e": 0.0, "bader_charges_e": {"Al1": 1.61, "C2": 0.02, "C6": 0.96, "N7": -1.1, "C8": 0.29, "C10": 0.01, "C14": 0.02, "N18": -1.36, "C19": 0.3, "C21": 0.02, "C25": 0.01, "Cl29": -0.81}, "work_function_eV": {"clean": 5.01, "with_it": 4.23}, "d_band_centre_of_the_bonded_atoms_when_clean_eV": -0.72, "largest_move_of_a_slab_atom_Å": 0.21, "wavenumbers_cm-1": "147i 36 48 51 71 95 100 123 132 136 146 163 175 182 208 214 224 230 245 281 300 316 349 387 401 415 434 462 540 568 591 700 752 785 859 885 896 900 929 932 989 1006 1015 1101 1105 1113 1115 1142 1155 1236 1269 1274 1283 1344 1347 1353 1365 1368 1369 1404 1409 1423 1426 1428 1433 1438 1445 1450 1458 1476 2471 2616 2909 2914 2930 2938 2982 2984 2986 2991 2999 3008 3017 3023 3031 3065 3094", "structure_Å": "Al1 0.00 0.00 1.82; C2 3.14 0.77 4.23; H3 2.83 1.73 4.66; H4 2.50 -0.01 4.66; H5 4.18 0.57 4.55; C6 3.01 0.77 2.73; N7 3.24 1.86 1.99; C8 3.83 3.08 2.64; H9 4.22 3.64 1.75; C10 2.79 3.99 3.28; H11 1.95 4.18 2.60; H12 3.26 4.96 3.53; H13 2.38 3.57 4.21; C14 5.08 2.87 3.50; H15 4.87 2.67 4.56; H16 5.72 2.06 3.10; H17 5.68 3.80 3.46; N18 2.59 -0.37 2.10; C19 2.83 -1.73 2.68; H20 2.79 -2.38 1.76; C21 1.74 -2.30 3.58; H22 1.98 -3.35 3.80; H23 0.76 -2.30 3.07; H24 1.62 -1.77 4.53; C25 4.24 -1.95 3.24; H26 4.36 -1.57 4.26; H27 4.99 -1.47 2.58; H28 4.45 -3.03 3.26; Cl29 -0.46 0.47 3.85; Al(s) -1.89 1.30 -0.04; Al(s) 0.46 -2.08 -0.10; Co(s) 0.39 0.43 -0.28; Co(s) -1.82 -1.17 -0.13; Co(s) 2.81 2.10 0.01; Al(s) 2.73 -0.38 0.13"}}, "notes": ["Whatever has over nine atoms other than H is in a wider cell than the rest. Each energy is taken against its own cell's clean slab."], "doubts": ["Some of these results are doubtful; see the notes after them."], "notes_on_the_results": {"doubts": ["Al(iPr-amd)Cl* had the program's warning on its electronic state: unconfirmed nonmagnetic state."]}, "run_times": ["a search for a fragment's poses with the learned potential PET-MAD (141 atoms): 1,258 s on 16 vCPUs (Intel Xeon).", "a search for a step's saddles with the learned potential PET-MAD (141 atoms): 4,300 s on 16 vCPUs (Intel Xeon).", "rev-vdW-DF2 search for a saddle and its ends in our DFT code, with the learned potential PET-MAD choosing the steps (141 atoms): 772 s on 16 vCPUs (AMD EPYC).", "rev-vdW-DF2 relaxation of a slab in our DFT code (112 atoms): 90 s on 16 vCPUs (AMD EPYC).", "rev-vdW-DF2 single point on a slab in our DFT code, with a search for lower electronic states, 3 runs (112 to 141 atoms): 39 to 1,144 s each on 16 vCPUs (AMD EPYC).", "r²SCAN+rVV10 single point on a slab in our DFT code, with a search for lower electronic states, 2 runs (112 to 141 atoms): 229 to 440 s each on 16 vCPUs (AMD EPYC, Intel Xeon).", "optB88-vdW single point on a slab in our DFT code, with a search for lower electronic states, 2 runs (112 to 141 atoms): 48 to 59 s each on 16 vCPUs (AMD EPYC).", "RPBE single point on a slab in our DFT code, with a search for lower electronic states, 2 runs (112 to 141 atoms): 37 to 48 s each on 16 vCPUs (AMD EPYC, Intel Xeon).", "searches for saddles and their ends with a learned potential, and not DFT (141 atoms): 24 s on one shared H100.", "rev-vdW-DF2 force constants of an adsorbate by finite differences in our DFT code, 5 runs (141 atoms): 880 to 2,869 s each on 16 vCPUs (AMD EPYC, Intel Xeon)."]}